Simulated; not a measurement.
{"step": "C2H2* → CHC* + H*", "face": "Ru(10-15)", "about": "Part of a network of reactions for the thermal atomic layer deposition of Ru on itself. The slab was cut from the crystal at rev-vdW-DF2's lattice (a = 2.711, c = 4.276 Å), and is 7.2 Å thick, with its lowest 50% of atoms held. It has narrow (0001) terraces, between steps of both close-packed sorts. In rev-vdW-DF2's tests of this slab with Cl, CO and an adatom, a finer k-mesh than the energies' moved an energy of adsorption by up to 0.01 eV (0.6%), a wider cell (where the site was the same) by 0.01 eV (0.6%), and more held layers by 0.13 eV (7.0%), where the percentages are of those energies' mean size.", "method": "Plane-wave PAW DFT in our DFT code. rev-vdW-DF2 made the structures and vibrations, from starts that learned potentials proposed, and r²SCAN+rVV10, optB88-vdW and RPBE are single points on those structures. optB88-vdW is close kin to rev-vdW-DF2, so their agreement shows little, and RPBE has no dispersion, so it binds large fragments too weakly. A star marks what is adsorbed. Each fragment is alone in its cell on a clean face, where a film that grows is crowded and rough. Energies are electronic, with no zero-point energy unless they say so. The slab is Ru80, with its lowest 40 atoms held, in a cell of 1.35 nm² by 22.5 Å, with a dipole correction. Its k-mesh is 2×2 shifted for structures and 3×3 for energies, which are extrapolated from a Gaussian smearing of 0.2 eV. Each energy had a search for lower electronic states. rev-vdW-DF2's also tested for a magnet, and the other methods have spin only where it found one. Wavenumbers are with the slab held still, so by the reduced mass the stretch of a bond to one of its atoms is too low, by up to about half where that atom is much the lighter. Reactants and products are each at their lowest found, and apart, from runs that aren't among those timed here. Free molecules and solids were relaxed in rev-vdW-DF2 too, in cells and meshes of their own, and each method has one cutoff for them and the slab. Atoms count as bonded within 1.22 times the sum of their covalent radii plus 0.1 Å, and hollows of different stacking aren't told apart.", "search": "The learned potential PET-MAD began 18 scans and 40 guesses with the bonds half made, and refined the lowest, which it also tried at 24 other places. Another learned potential climbed from 32 copies of the lowest tops. DFT tried 1 of the lowest paths, and a lower one may exist. Moves between sites and conformers are taken to be faster than the step. One calculator jumped between all these structures, which is the likely cause of any warning on its trajectory's energy.", "known_errors": ["Against 15 barriers of small molecules on Ru, Rh, Ir and NiAl, derived from measurements (three are those of functionals that match molecular beams, one of them RPBE), the mean absolute error was 0.41 eV (46% of the mean size) in rev-vdW-DF2, 0.50 (55%) in r²SCAN+rVV10, 0.35 (39%) in optB88-vdW and 0.16 (18%) in RPBE. On average rev-vdW-DF2 put the 7 from the gas 0.56 eV (77%) too low, the 5 splittings on the surface 0.29 eV (31%) too low and the 3 recombinations 0.28 eV (22%) too high. In rev-vdW-DF2, 29 differences between them of over 0.2 eV (0.87 on average) were 58% off, and 86% had the right sign. So rev-vdW-DF2 missed our pass mark (0.2 eV and 25%, with differences under 50% off and 85% right in sign). RPBE met it. Trends between faces are barely tested. No measured case had a halogen, a precursor or a large ligand, or was on Mo or a silicide.", "A random 162 steps were searched again on PET-MAD alone, about three times as hard and from another seed. In rev-vdW-DF2 its top was over 0.1 eV lower (about 14% of a typical barrier) in 24, and that much higher in 11. Only 10 of the lower ones were converged saddles that lead to the products, and those were at most 0.5 eV lower.", "As a test of the program alone, VASP made r²SCAN+rVV10 single points on the same structures for 1099 steps of smaller fragments without spin. Its barriers differed from our DFT code's by a mean 0.004 eV (0.6% of their mean size), and by at most 0.03."], "outcome": "The top is a saddle that was converged on DFT's forces, with a negative curvature along its mode. DFT relaxations from its two sides gave the structures before and after it. Those could stop at 0.05 eV/Å, so either may be a shelf and no true minimum.", "top_above_the_reactants_eV": {"rev-vdW-DF2": 0.15, "r²SCAN+rVV10": 0.14, "optB88-vdW": 0.16, "RPBE": 0.15, "range": "0.02 eV, 13% of their mean size (0.02 eV without RPBE)"}, "top_above_the_free_molecule_eV": {"rev-vdW-DF2": -3.18, "r²SCAN+rVV10": -3.5, "optB88-vdW": -2.93, "RPBE": -2.3, "range": "1.20 eV, 40% of their mean size (0.57 eV without RPBE)", "signs": "agree"}, "reaction_energy_eV": {"rev-vdW-DF2": -0.53, "r²SCAN+rVV10": -0.57, "optB88-vdW": -0.54, "RPBE": -0.55, "range": "0.04 eV, 7% of their mean size (0.04 eV without RPBE)", "signs": "agree"}, "rates": {"about": "By transition-state theory, at kT/h over the highest in free energy of the top and the two sides, with no tunnelling, diffusion or count of equivalent paths. Where two fragments meet, a constant is per site, and is to be multiplied by both coverages. The adsorbate's atoms vibrate harmonically on a rigid slab, with imaginary modes and those under 50 cm⁻¹ raised to that, which understates the entropy of what is loosely bound.", "°C": [200, 300, 400], "forward": {"rev-vdW-DF2_zero_point_change_to_the_top_eV": -0.1, "rev-vdW-DF2_prefactor_over_the_top_at_300_°C_per_s": "1.1e+13", "log10_rate_constant_per_s": {"rev-vdW-DF2": [12.5, 12.6, 12.7], "r²SCAN+rVV10": [12.5, 12.6, 12.8], "optB88-vdW": [12.3, 12.5, 12.6], "RPBE": [12.4, 12.6, 12.7], "range": [0.2, 0.1, 0.2], "range_without_RPBE": [0.2, 0.1, 0.2]}}, "backward": {"rev-vdW-DF2_zero_point_change_to_the_top_eV": -0.02, "rev-vdW-DF2_prefactor_over_the_top_at_300_°C_per_s": "8.5e+12", "log10_rate_constant_per_s": {"rev-vdW-DF2": [5.9, 7.1, 8.0], "r²SCAN+rVV10": [5.4, 6.8, 7.7], "optB88-vdW": [5.6, 6.9, 7.8], "RPBE": [5.6, 6.9, 7.9], "range": [0.5, 0.3, 0.3], "range_without_RPBE": [0.5, 0.3, 0.3]}}, "from_the_gas": {"about": "Of an ideal gas that is trapped at every collision, and then either leaves or takes this step, on 15 sites a nm².", "collisions_per_site_and_s_at_10_Pa": [16000.0, 14000.0, 13000.0], "log10_chance_per_collision": {"rev-vdW-DF2": [0.0, 0.0, 0.0], "r²SCAN+rVV10": [0.0, 0.0, 0.0], "optB88-vdW": [0.0, 0.0, 0.0], "RPBE": [0.0, 0.0, 0.0], "range": [0.0, 0.0, 0.0], "range_without_RPBE": [0.0, 0.0, 0.0]}}}, "in_rev-vdW-DF2": {"apart": {"C2H2*": "C to 2 Ru; C to 3 Ru; H to 1 Ru", "CHC*": "C to 3 Ru; C to 2 Ru", "H*": "H to 2 Ru"}, "along_the_path": {"before": {"eV_against_the_top_on_the_structures_mesh": -0.15, "parting_C3–H4_Å": 1.19, "bonded": "C to 2 Ru; C to 3 Ru; H to 1 Ru"}, "top": {"eV_against_the_top_on_the_structures_mesh": 0.0, "parting_C3–H4_Å": 1.55, "bonded": "C to 2 Ru; C to 3 Ru; H to 1 Ru"}, "after": {"eV_against_the_top_on_the_structures_mesh": -0.65, "parting_C3–H4_Å": 3.25, "bonded": "C to 2 Ru; C to 3 Ru; H to 3 Ru"}}, "at_the_top": {"bonds_to_the_slab_Å": {"C1–Ru(s)": [2.13, 2.13], "C3–Ru(s)": [2.04, 2.08, 2.09], "H4–Ru(s)": [1.68]}, "own_bonds_Å": {"C1–H2": 1.1, "C1–C3": 1.42}, "bader_charge_e": -0.75, "bader_charges_e": {"C1": -0.32, "H2": 0.06, "C3": -0.45, "H4": -0.04}, "work_function_eV": {"clean": 4.87, "with_it": 4.74}, "d_band_centre_of_the_bonded_atoms_when_clean_eV": -1.45, "largest_move_of_a_slab_atom_Å": 0.13, "wavenumbers_cm-1": "780i 270 334 368 388 425 548 638 996 1157 1816 2948", "structure_Å": "C1 0.00 0.00 0.83; H2 -0.08 -0.01 1.93; C3 -1.16 -0.12 0.01; H4 -2.41 -0.26 0.90; Ru(s) 1.53 -1.16 -0.10; Ru(s) 1.25 1.46 -0.10; Ru(s) -0.71 -1.49 -1.50; Ru(s) -1.01 1.31 -1.50; Ru(s) -3.08 -0.33 -0.64"}}, "notes": ["No barrier was sought between the gas and its adsorbed state."], "run_times": ["a search for a fragment's poses with the learned potential PET-MAD (84 atoms): 162 s on 16 vCPUs (AMD EPYC).", "a search for a step's saddles with the learned potential PET-MAD (84 atoms): 1,126 s on 16 vCPUs (Intel Xeon).", "rev-vdW-DF2 search for a saddle and its ends in our DFT code, with the learned potential PET-MAD choosing the steps (84 atoms): 525 s on 16 vCPUs (AMD EPYC).", "rev-vdW-DF2 relaxation of a slab in our DFT code (80 atoms): 45 s on 16 vCPUs (AMD EPYC).", "rev-vdW-DF2 single point on a slab in our DFT code, with a search for lower electronic states, 3 runs (80 to 84 atoms): 29 to 456 s each on 16 vCPUs (AMD EPYC).", "r²SCAN+rVV10 single point on a slab in our DFT code, with a search for lower electronic states, 2 runs (80 to 84 atoms): 156 to 644 s each on 16 vCPUs (AMD EPYC, Intel Xeon).", "optB88-vdW single point on a slab in our DFT code, with a search for lower electronic states, 2 runs (80 to 84 atoms): 54 to 56 s each on 16 vCPUs (AMD EPYC).", "RPBE single point on a slab in our DFT code, with a search for lower electronic states, 2 runs (80 to 84 atoms): 37 to 210 s each on 16 vCPUs (AMD EPYC, Intel Xeon).", "searches for saddles and their ends with a learned potential, and not DFT (84 atoms): 15 s on one shared H100.", "rev-vdW-DF2 force constants of an adsorbate by finite differences in our DFT code (84 atoms): 941 s on 16 vCPUs (Intel Xeon)."]}